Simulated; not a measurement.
{"formula": "SrZrSb2", "space_group": "R3m", "property": "optical response and colour of a metal", "method": {"name": "r²SCAN+rVV10", "program": "dft", "known_error": "In our tests on 21 metals, its reflectance near 633 nm missed the measured one by 4 percentage points in the median, but by 19 to 28 in copper, TiN and AuAl₂, and in an earlier test by 38 in VN."}, "notes": ["The spectrum is that of independent particles, without local fields or spin–orbit coupling. The free electrons' damping isn't calculated, but taken as 0.1 eV. The transitions between bands are smeared by 0.1 eV, and their lifetimes, which would smooth peaks and dips, are left out.", "A reflectance is a flat surface's at normal incidence, and the colour is that of its mirror reflection in daylight. They and ε are means over polarisations. The film is free-standing and has that mean ε, and the sunlight is AM1.5G. The sphere is far smaller than the wavelength, and a value for a range is a mean over photon energy. The dip is the lowest clear local minimum from 390 to 750 nm, and its place is only rough.", "The lowest plasmon is taken as the first energy at which ε₁ rises through zero with an ε₂ under 2, or under 5 if that zero is sharp. The strongest peak of energy loss can lie far higher. Over 8 eV ε₁ often grazes zero, so the plasmon can be many eV wide, and another zero could have counted. Its energy hasn't been tested against measurement."], "structure": {"cell": {"a": 4.256, "c": 23.2}, "sites": [["Sr", "3a", 0, 0, 0], ["Zr", "3a", 0, 0, 0.1704], ["Sb", "3a", 0, 0, 0.5729], ["Sb", "3a", 0, 0, 0.7646]], "relaxed_in": "r²SCAN+rVV10", "starting_structure": "a calculated one from the Alexandria database"}, "values": {"unscreened_plasma_energy_of_free_electrons_eV": 2.49, "least_unscreened_plasma_energy_over_polarisations_eV": 2.05, "polarisation_of_plasmon_and_onset": "across c", "lowest_plasmon_eV": 14.28, "interband_onset_eV": null, "reflectance_percent": {"450 nm": 39, "550 nm": 32, "633 nm": 31, "650 nm": 32}, "permittivity_at_633_nm": {"ε1": 5.2, "ε2": 7.2}, "dip_in_reflectance": {"wavelength_nm": 620, "reflectance_percent": 31}, "interband_ε2": {"0.5 eV": 8.6, "0.75 eV": 12, "1 eV": 24, "1.25 eV": 20, "1.5 eV": 12, "2 eV": 7.1, "3 eV": 9.7, "5 eV": 8.2}, "colour_CIELAB": {"L*": 64, "a*": 1, "b*": -7, "C*": 7}, "sunlight_absorbed_by_an_opaque_piece_percent": 59, "daylight_through_a_10_nm_film_percent": 46, "width_of_hyperbolic_range_eV": 0.0, "absorption_of_a_small_sphere_in_water_um2_per_um3": {"400 to 700 nm": 14, "700 to 1350 nm": 7.9}, "mean_interband_ε2_from_800_to_2500_nm": 17}, "ground_state": {"method": "r²SCAN+rVV10", "program": "dft", "energy_above_hull_meV_per_atom": 58, "magnetic_order": "none"}, "notes_on_the_results": {"notes": ["The free electrons' plasma energy is 2.49 eV (2.7 across c and 2.0 along c). The plasmon is given for light polarised across c, where the crystal conducts best. That polarisation's ε₁ first rises through zero at 0.53 eV, but with an ε₂ of 8.0 that is too damped to count as a plasmon. The lowest zero that is sharp, or has little loss, is the plasmon at 14.28 eV.", "Up to 8 eV, the mean ε₂ of the transitions between bands has local peaks of 24 at 1.0 eV, 13 at 3.3 eV and 6.5 at 7.0 eV. For light polarised across c, the ε₂ of the transitions between bands is already over 1 at 0.3 eV, the lowest energy that is looked at, so no onset is given. A clear window, in which it stays under 1 just above the plasmon, is looked for only where the plasmon lies under 5 eV.", "Between 0.5 and 5 eV, a small sphere of it in water absorbs with its most prominent peak at 1.71 eV, where its cross-section for each volume is 15 μm² per μm³ and ε is −0.47 + 8.5i for the polarisation that absorbs most. By 5 eV that cross-section has risen further, to 53. The sphere's plasmon needs ε₁ near −3.5 and a small ε₂.", "From 1.23 eV to 1.73 eV, ε₁ is negative for one polarisation and positive for another, and that is the widest of several such stretches. But to count as hyperbolic it has to be larger in size than ε₂ in both, and no such range is 0.05 eV wide. Within that stretch it comes nearest at 1.52 eV, where ε is −5.2 + 13i across c and 8.4 + 7.9i along c.", "The remaining notes are on the crystal's structure and ground state.", "The crystal lies 58 meV per atom above another structure of this formula, one from Alexandria in space group R-3m."]}, "run_times": {"this_property": ["r²SCAN+rVV10 single point with independent-particle optics (4 atoms, 500 k-points, 71 bands, k·p interpolation between the k-points): 61 s on 4 vCPUs (Intel Xeon)."]}}